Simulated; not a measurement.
{"formula": "InGaO3", "space_group": "R-3", "property": "point defect", "of": {"defect": "Ga vacancy"}, "method": {"name": "HSE06 supercell at one k-point, with the atoms held where r²SCAN left them after a search in PBEsol, and corrected for its size", "program": "VASP 6.6.1, with our DFT code for the band gap and the permittivities, and pydefect 0.10.1 for the correction", "known_error": "This sort of defect wasn't checked systematically, but donors' levels deeper than 0.1 eV were 0.3 eV from measured ones on average, and anion vacancies' 0.5 eV; it binds localised holes less deeply than our study in r²SCAN, by up to 2 eV in the widest gaps."}, "notes": ["Charges from +3 to −3 were calculated, in a supercell of 80 atoms whose images lie 10.5 Å apart. There, at one mean-value k-point, away from Γ, VASP relaxed 55 defect structures with PBEsol, and then, with r²SCAN, the best at each charge that the defect held. A relaxation stops, often at its first step in the second functional, once it is predicted to gain under 4 meV more in the first or 8 meV in the second, and that gain is counted. One that runs out of steps may have up to 50 meV left. The size correction (after Kumagai and Oba) uses a static permittivity of 12.1 to 16.2 by axis.", "Only the nearest neighbours are listed, so longer bonds may be left out.", "The remaining notes are on the crystal's structure and ground state.", "The gap of an oxide of Zn, Cd, In or tetravalent Sn in r²SCAN is often half the real one."], "caution": "Some of these results are doubtful; see the notes after them.", "values": {"host_band_gap_eV": 3.42, "stable_charges": null, "transition_levels": [{"charges": "+2/+1", "above_valence_band_eV": null, "below_conduction_band_eV": null}, {"charges": "+1/-2", "above_valence_band_eV": null, "below_conduction_band_eV": null}, {"charges": "-2/-3", "above_valence_band_eV": 2.08, "below_conduction_band_eV": 1.34}]}, "structure": {"cell": {"a": 5.226, "c": 14.113}, "sites": [["In", "6c", 0, 0, 0.1382], ["Ga", "6c", 0, 0, 0.3504], ["O", "18f", 0.0223, 0.3797, 0.9216]], "relaxed_in": "r²SCAN", "starting_structure": "a calculated one from the Alexandria database"}, "ground_state": {"method": "r²SCAN", "program": "our DFT code", "energy_above_hull_meV_per_atom": 44, "magnetic_order": "none"}, "notes_on_the_results": {"notes": ["VASP then ran HSE06 on seven of the defect's structures and on the perfect cell, with the atoms held. Those are the states that were stable in r²SCAN or might become so, and the hybrid hasn't tested any other charge. The valence-band top is the perfect cell's highest level, moved by r²SCAN's step from its k-point to the true top, and the gap of 3.4 eV is HSE06's by our DFT code.", "As the Fermi level rises through the gap, the defect's charge seems to go from +2 to +1, then −2, then −3. (+2/+1) isn't settled, and came out 1.42 eV above the valence-band top and 2.00 eV below the conduction-band bottom. (+1/−2) isn't settled: at a charge of −1, a further hole may well be held like the one before it, but this method can't show by how much. Whatever that state's energy, the charges 0 and −2 cross 1.82 eV above the valence-band top and 1.59 eV below the conduction-band bottom. The charge of +1 may not be stable at all, since the state at a charge of −1 may lie lower. (−2/−3) lies 2.08 eV above the valence-band top and 1.34 eV below the conduction-band bottom.", "Counting from the valence-band top, the study from r²SCAN's energies, in the same gap, has (+3/+2) at 0.32 eV; (+2/+1) at 1.45 eV; (+1/−2) unsettled at 1.72 eV; (−2/−3) at 2.40 eV. That study's energy at a charge of −2 isn't plain r²SCAN's, whose self-interaction tends to spread a carrier. The trapped hole's energy is taken from its orbital, as calculated in the same structure without that carrier. Not all of that study's levels are settled.", "At a charge of −3, its 6 nearest O (at first 1.95 to 2.07 Å away) move about 0.2 Å outwards. At a charge of −2, with one unpaired electron and 71% of the atoms' spin on one O, its 6 nearest O (at first 1.95 to 2.07 Å away) move about 0.2 Å outwards. At a charge of +1, one O atom nearby moves 1.9 Å, into the empty site, and then has 2 O at 1.45 to 1.51 Å. At a charge of +2, with one unpaired electron and 77% of the atoms' spin on two O, one O atom nearby moves 1.9 Å, into the empty site, and then has 2 O at 1.33 to 1.41 Å.", "At a charge of +2, HSE06 leaves a force of 1.7 eV/Å, net of any in the perfect cell, on an atom, so that state might gain up to some tenths of an eV by relaxing. With self-interaction taken out, the study in r²SCAN traps a hole 2.40 eV from the valence-band top, at a charge of −2. Methods can differ by half an eV or more on such a carrier, even on one structure.", "At a charge of +1 at least one starting structure didn't settle, or rearranged the whole cell, and is left out. At a charge of −1 or above, the vacancy's holes can bond the anions around it in many ways. So further starting structures brought those anions together, or moved one towards the empty site. The most promising new structures, if any, were also relaxed in r²SCAN, and count where it finds them clearly lower. A still lower one isn't ruled out.", "These further numbers aren't settled. By HSE06's own states, at +3, +2, +1, 0, −2 and −3, (+1/−2) lies 1.53 eV below the conduction-band bottom.", "The study in r²SCAN has these doubts, which the hybrid hasn't tested. With the Fermi level at the conduction-band bottom, In on Ga's site and a distant vacancy of In together cost 1.1 eV less, so there this vacancy may turn into such a pair.", "HSE06 often makes so wide a gap too narrow, by a few tenths of an eV or, in the widest, by over 2 eV, so levels may lie further from one edge or both than is given, and one just inside the true gap may be missed.", "The remaining notes are on the crystal's structure and ground state.", "The crystal lies 44 meV per atom above another structure of this formula, a measured one (COD 4031807) in space group P6_3/mmc."]}, "run_times": {"this_property": ["Our DFT code, r²SCAN single point (10 atoms, 98 k-points): 7 s on 4 vCPUs (AMD EPYC).", "Our DFT code, HSE06 single point with band energies (10 atoms, 98 k-points, bands at 3 k-points): 50 s on 16 vCPUs (AMD EPYC).", "Our DFT code, r²SCAN single point with band energies (10 atoms, 196 k-points, bands at 4 k-points): 9 s on 4 vCPUs (AMD EPYC).", "Our DFT code, r²SCAN DFPT Γ-point phonons, permittivity and Born charges with their ground state (10 atoms, 5×5×5 k-mesh, further k-points of its own for the field's response): 31 s on 16 vCPUs (AMD EPYC).", "pydefect, finite-size charge corrections, 74 runs: 2 to 4 s each on 4 vCPUs, summing to 2.8 min.", "Its runs, timed or not, include those on the perfect crystal, and the semilocal search for the defect's structures."]}}